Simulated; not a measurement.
{"formula": "ZrGeTe4", "space_group": "Cmc2_1", "property": "point defect", "of": {"defect": "Sb on Te's site", "site": ["Te", "4a", 0, 0.4815, 0.4698]}, "method": {"name": "r²SCAN+rVV10 supercell at one k-point, searched from several starting structures in PBEsol, corrected for its size, and set against HSE06's band edges", "program": "VASP 6.6.1, with our DFT code for the band edges and the permittivity, and pydefect 0.10.1 for the correction", "known_error": "Twenty-four acceptors' levels were 0.26 eV from measured ones on average, and mostly too deep; formation energies were 0.5 eV off for Schottky and Frenkel pairs, nearly all in halides, and a like calculation of neutral oxygen vacancies was 0.8 eV off."}, "notes": ["Charges from +1 to −3 were calculated, in a supercell of 48 atoms whose images lie 10.1 Å apart. There, at one mean-value k-point, away from Γ, VASP relaxed 17 defect structures with PBEsol, and then, with r²SCAN+rVV10, the best at each charge that the defect held. A relaxation stops, often at its first step in the second functional, once it is predicted to gain under 4 meV more in the first or 8 meV in the second, and that gain is counted. One that runs out of steps may have up to 50 meV left. The size correction (after Kumagai and Oba) uses a static permittivity of 11 to 21 by axis. Of three sites it is on the one that is lowest at a charge of −1, by 0.24 and 0.54 eV in PBEsol. Its other charges were started only there, and on another site its levels may differ. Of the four sites that Te has, only three were calculated."], "caution": "Some of these results are doubtful; see the notes after them.", "values": {"host_band_gap_eV": 0.75, "stable_charges": [0, -1], "transition_levels": [{"charges": "0/-1", "above_valence_band_eV": 0.07, "below_conduction_band_eV": 0.68, "kind": "probably a shallow acceptor"}], "formation_energy_with_fermi_level_at_valence_band_top_eV": {"0": 0.91, "-1": 0.98}, "formation_energy_with_fermi_level_in_mid_gap_eV": 0.61, "growth_for_these_energies": {"favours_the_defect": "most", "chemical_potentials_from_elements_at_0_K_eV": {"Sb": 0.0, "Te": -0.22}, "in_equilibrium_with": ["elemental Ge", "elemental Sb", "solid ZrTe₂ from the Materials Project"]}, "unpaired_electrons": {"0": 1, "-1": 0}}, "structure": {"cell": {"a": 4.007, "b": 16.194, "c": 11.078}, "sites": [["Zr", "4a", 0, 0.1529, 0], ["Ge", "4a", 0, 0.2716, 0.1911], ["Te", "4a", 0, 0.1208, 0.7264], ["Te", "4a", 0, 0.2217, 0.4233], ["Te", "4a", 0, 0.3994, 0.6859], ["Te", "4a", 0, 0.4815, 0.4698]], "relaxed_in": "r²SCAN+rVV10", "starting_structure": "a measured one from the Crystallography Open Database"}, "ground_state": {"method": "r²SCAN+rVV10", "program": "our DFT code", "energy_above_hull_meV_per_atom": 0, "magnetic_order": "none"}, "notes_on_the_results": {"notes": ["Aligned by the mean electrostatic potential, HSE06's valence-band top lies 0.15 eV below r²SCAN+rVV10's, and its conduction-band bottom 0.15 eV above r²SCAN+rVV10's, whose gap is 0.45 eV with the supercell's settings. These values leave out spin–orbit coupling, which narrows the ground state's gap by 0.09 eV. Unless it is said below, a deep level stays put while those edges move, so its depth changes by that edge's shift.", "At a charge of 0 the hole has a wide orbital made of the band's own states, so that hole's energy is counted from the valence-band top, and moves with it from r²SCAN to HSE06.", "At a charge of −1, it has 1 Te at 2.79 Å and 2 Zr at 2.98 Å, where Te had 1 Te at 2.74 Å and 2 Zr at 2.98 Å. At a charge of 0, with one unpaired electron, it has 1 Te at 2.79 Å and 2 Zr at 3.02 Å, where Te had 1 Te at 2.74 Å and 2 Zr at 2.98 Å.", "With the Fermi level at the valence-band top, the formation energy is 1.14 eV at a charge of +1. By these runs that charge is never stable, and in a larger cell the defect may not keep it.", "The level (0/−1) is probably shallow, since nearly all of its depth is the correction for the cell's size. Only the nearest neighbours are listed, so longer bonds may be left out.", "The remaining notes are on the crystal's structure and ground state.", "In r²SCAN+rVV10, a gap as narrow as this crystal's is often half the real one, or less."]}, "run_times": {"this_property": ["Our DFT code, r²SCAN single point, 2 runs (12 atoms): 9 s (24 k-points) and 18 s (120 k-points) on 4 vCPUs (AMD EPYC).", "Our DFT code, r²SCAN single point with band energies (12 atoms, 81 k-points, bands at 100 k-points): 24 s on 16 vCPUs (AMD EPYC).", "Our DFT code, r²SCAN single point with band energies (12 atoms, 81 k-points, bands at 18 k-points): 30 s on 4 vCPUs (AMD EPYC).", "Our DFT code, HSE06 single point with band energies (12 atoms, 81 k-points, bands at 4 k-points): 2.9 min on 32 vCPUs (AMD EPYC).", "Our DFT code, r²SCAN single point with band energies (12 atoms, 81 k-points, bands at 4 k-points): 23 s on 4 vCPUs (AMD EPYC).", "Our DFT code, r²SCAN DFPT Γ-point phonons, permittivity and Born charges with their ground state (12 atoms, 120 k-points, further k-points of its own for the field's response): 3.2 min on 16 vCPUs (AMD EPYC).", "pydefect, finite-size charge corrections, 17 runs: 2 to 3 s each on 4 vCPUs (AMD EPYC), summing to 35 s.", "Its runs, timed or not, include those on the perfect crystal, and any on an element, but not those behind its hull of competing phases."]}}